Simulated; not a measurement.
{"formula": "Li4CeSm3S8", "space_group": "R-3m", "property": "refractive index and optical absorption", "method": {"name": "r²SCAN by independent particles, moved to HSE06's gap, without excitons, local fields, phonons or spin–orbit coupling", "program": "our DFT code", "known_error": "We have no test on magnets or with 4f electrons held in the core, and in our tests on 54 other crystals with direct gaps over 1.2 eV, it missed the refractive index measured below the gap by 3% on average."}, "notes": ["Spin–orbit coupling, which is left out, splits a partly filled f shell, and may change the gap and this spectrum markedly.", "The onsets share the error of HSE06's gap. We have no test on such magnets, and in our tests on 44 magnetic insulators of 3d metals HSE06 missed the measured gap by 0.7 eV on average.", "The remaining notes are on the crystal's structure and ground state.", "Sm is calculated as trivalent, with its 4f electrons held in the core, so their moment and levels are left out. Its PAW file is pslibrary's, regenerated with an added f projector that was set by agreement with VASP.", "r²SCAN leaves the 4f electron of trivalent Ce at the Fermi level, which can make an insulator a metal. A partly filled 4f shell has several states in r²SCAN, and a calculation can end in one that is up to 0.1 eV per atom above the lowest. Sm's empty 4f level may really lie below the conduction band, and narrow the gap.", "Beside the open 4f shell of trivalent Ce, Eu or Yb, the gap in r²SCAN usually opens at the 4f levels, and was 4 to 8 times too narrow in our tests on five oxides.", "r²SCAN can choose the wrong magnetic order, or give one to a crystal that really has none."], "caution": "Some of these results are doubtful; see the notes after them.", "structure": {"cell": {"a": 8.048, "c": 18.606}, "sites": [["Li", "3a", 0, 0, 0], ["Li", "9e", 0.5, 0, 0], ["Ce", "3b", 0, 0, 0.5], ["Sm", "9d", 0.5, 0, 0.5], ["S", "6c", 0, 0, 0.2511], ["S", "18h", 0.1645, 0.8355, 0.0819]], "relaxed_in": "r²SCAN", "starting_structure": "a calculated one from the Alexandria database"}, "values": {"refractive_index_at_long_wavelengths": 2.17, "electronic_permittivity": 4.71, "refractive_index_at_589_nm": 2.24, "refractive_index_at_589_nm_by_polarisation": {"across c": 2.27, "along c": 2.17}, "birefringence_at_long_wavelengths": 0.087, "birefringence_at_589_nm": 0.101, "abbe_number": null, "onset_of_direct_absorption_at_1_per_μm_eV": 2.96, "onset_above_band_gap_eV": 0.45, "onset_of_direct_absorption_at_10_per_μm_eV": 5.16, "direct_absorption_at_589_nm_per_μm": 0, "efficiency_of_an_ideal_solar_cell_0.5_μm_thick_by_direct_absorption_percent": 6.1}, "ground_state": {"method": "r²SCAN", "program": "our DFT code", "energy_above_hull_meV_per_atom": 11, "magnetic_order_without_the_4f_moments_of_Sm": "ferromagnetic"}, "notes_on_the_results": {"notes": ["Every transition is moved up by 2.04 eV, which makes the least direct gap 2.51 eV, as in HSE06. That is also its band gap. The calculated cell is nearly 4 copies of a smaller one, whose bands it folds together, so the least direct gap here may be an indirect gap of that smaller cell.", "The transition across r²SCAN's least direct gap, at Γ in this cell's folded zone, is weak: its Kane energy 2|p|²/m is 0.03 eV, as a mean over polarisations (0.05 across c and 0.00 along c). That is summed over the 2 transitions within about 0.03 eV of the lowest. The first transition at that point whose mean Kane energy is 1 eV or more lies 2.64 eV higher.", "Direct absorption that is under 1 per μm, but can still matter in a thick piece, begins at the least direct gap of 2.51 eV.", "Some polarisation reaches 1 per μm at 2.87 eV, but from 4.13 to 5.08 eV none does, and only at 5.09 eV do they all. By axis, it is first reached at 2.87 eV across c and 5.08 eV along c. In between, the strongest absorption falls back to 0.32 per μm, at 4.62 eV.", "Up to 10 eV, the mean ε₂, smoothed by 0.1 eV, has peaks of 7.6 at 6.1 eV and 11 at 8.5 eV.", "The mean index rises by 0.0707 from 656 to 486 nm, for an Abbe number of 17.5, which doesn't count, since the crystal absorbs at or near those wavelengths.", "Sunlight (AM1.5G) offers 6.1 mA/cm² above the band gap of 2.51 eV, of which a film 500 nm thick on a mirror, with no reflection at its front, absorbs 3.0. With only the radiative loss of a perfect absorber with that gap, a film's efficiency would be 6.1%. That is as uncertain as the absorption near the edge.", "The shift exceeds the gap that it corrects, so the strength of the absorption near the edge is uncertain. Where that absorption is strong, the index is uncertain too, even at long wavelengths. In a magnet one shift for all transitions is crude, and those within an ion's own shell, which colour many such crystals, are missing. The 4f electrons of Sm are held in the core, so every transition from or to them is missing, and the real crystal can absorb light below these onsets. r²SCAN misplaces the f levels of Ce, so the transitions from or to them are unreliable.", "A weaker band lies below the main absorption, and the onset at 1 per μm may be either's."]}, "run_times": {"this_property": ["Our DFT code, HSE06 single point with band energies (16 atoms, 3×3×3 k-mesh, bands at 3 k-points, spin-polarised): 2.5 min on 16 vCPUs (Intel Xeon).", "Our DFT code, r²SCAN single point with independent-particle optics, 2 runs (16 atoms, 128 k-points, spin-polarised): 62 s (1 k-point for the optics, 47 empty bands) and 14 min (93 empty bands, k·p interpolation between the k-points) on 16 vCPUs (Intel Xeon).", "Together these used 4.7 vCPU-hours."]}}